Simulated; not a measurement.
{"formula": "YCo4Ge2", "space_group": "P4_2/mnm", "property": "magnetocrystalline anisotropy and orbital moments", "method": {"name": "r²SCAN with spin–orbit coupling, in the projected form, by second variation, summed by tetrahedra, without the spins' canting", "program": "dft", "known_error": "On 20 ferromagnetic metals in our tests, given their measured structures and orders, it had the measured easy direction for 16 and the anisotropy constant within a factor of two for 10, but another order can reverse its sign. r²SCAN has no unique form for spins that can tilt. On 60 random magnets with small cells, in the DFT code but with smearing, older PAW data and coarser k-meshes, the spin–orbit part in its multicollinear form, which we trust less, differed from the projected form's by a median of 21%, and had the other sign for 6."}, "notes": ["The anisotropy field is 2K/M, the magnetic hardness is √(K/μ₀M²), and the bound on the energy product is for a coercivity as large as that field.", "The anisotropy is for 0 K, and includes the dipolar energy. We haven't tested the orbital moments against measurements.", "The remaining notes are on the crystal's structure and ground state.", "r²SCAN puts the magnetic metals Cr, Fe and Co too low in energy beside many of their compounds, so one that has been made can seem unstable, most of all where that element is among its competing phases.", "r²SCAN can give a metal moments that are too large, or that the real one lacks, and can choose the wrong order."], "values": {"anisotropy_constant_MJ_per_m3": 1.67, "anisotropy_energy_meV_per_magnetic_atom": 0.26, "easy_axis": "c", "direction_is_clear_of_the_k_point_error": true, "anisotropy_field_T": 5.8, "magnetic_hardness_parameter": 2.02, "bound_on_the_energy_product_kJ_per_m3": 102, "spin_magnetisation_T": 0.72, "orbital_moments_μB": {"spins along c": {"Y": -0.015, "Co": 0.092}, "spins along a": {"Y": -0.01, "Co": 0.071}}}, "structure": {"cell": {"a": 7.141, "c": 3.883}, "sites": [["Y", "2a", 0, 0, 0], ["Co", "8i", 0.143, 0.5899, 0], ["Ge", "4f", 0.2846, 0.2846, 0]], "relaxed_in": "r²SCAN", "starting_structure": "a calculated one from the Alexandria database"}, "ground_state": {"method": "r²SCAN", "program": "dft", "energy_above_hull_meV_per_atom": 101, "magnetic_order": "ferromagnetic"}, "notes_on_the_results": {"notes": ["Spin–orbit coupling is added to the collinear state by second variation. In r²SCAN the spin moments within atomic spheres are Y −0.05, Co 1.67 μB.", "The easy axis is c. Spins at right angles to it, along a, cost 0.257 meV per magnetic atom more, so K = 1.67 MJ/m³, to within about 0.01 from the k-points and how they are summed.", "In meV per magnetic atom, the energy along a less that along c is made of +0.250 from spin–orbit coupling in second variation with smearing, +0.000 from removing the smearing and +0.007 from the dipolar fields between the atoms (without a sample's shape). Half the change in each element's spin–orbit energy is Y +0.004, Co +0.237, Ge +0.008. That splits what two elements cause together equally between them, and would add up to the first part if second order were exact.", "Orbital moments are means over a site's atoms, projected on orthogonalised (Löwdin) atomic orbitals, in second variation, and positive where parallel to the atom's spin.", "The dipolar part is summed over the spin density of the run without spin–orbit coupling. It leaves out each atom's field on itself, taking an atom to be all the points that lie nearest to it. With touching spheres as the atoms, it would be +0.008 meV per magnetic atom, in place of +0.007.", "In its projected form, r²SCAN sees the spin density only along the direction that is being tested, so a tilt of the spins away from that direction has no exchange field. Symmetry lets the spins cant when they lie along some of these directions. The projected form leaves out the energy of that canting, which can exceed the whole anisotropy, and reverse its sign.", "The finest k-mesh has 2,000 points. The directions' energies are summed on it by tetrahedra, which have no smearing but converge more slowly with the k-mesh. The density, the spin and orbital moments and the elements' shares have a Gaussian smearing of 0.1 eV. The PAW data and the cutoff, of 561 eV, are the defaults of the DFT code."]}, "run_times": {"this_property": ["r²SCAN single point (14 atoms, 250 k-points, spin-polarised): 57 s on 8 vCPUs (Intel Xeon).", "NumPy and SciPy, dipolar sum over the spin density: 7 s on 8 vCPUs (Intel Xeon).", "r²SCAN single point with force-theorem magnetic anisotropy, continued from the converged state (14 atoms, 250 k-points, 2,000-point k-mesh for the non-self-consistent bands, spin-polarised): 4.4 min on 8 vCPUs (Intel Xeon).", "Together these used 44 vCPU-minutes."]}}